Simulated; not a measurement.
{"formula": "TcH6F12", "space_group": "R-3", "property": "band gap", "method": {"name": "HSE06, without phonons or spin–orbit coupling", "program": "dft", "known_error": "In our one test on a magnet of a 4d or 5d metal HSE06's gap was about 2 eV wider than the measured one, and in 44 magnetic insulators of 3d metals it missed by 0.7 eV on average."}, "notes": ["The least direct gap is taken within one spin.", "An atomic sphere holds only a third to three quarters of a 4d or 5d ion's spin.", "Coordinates of k are in the reciprocal axes of the conventional cell.", "The remaining notes are on the crystal's structure and ground state.", "r²SCAN+rVV10 can choose the wrong magnetic order, or give one to a crystal that really has none."], "caution": "The crystal's structure or ground state is in some doubt; see the notes after the results.", "values": {"band_gap_eV": 2.03, "gap_type": "indirect, but nearly direct", "valence_top_at": "zone-boundary point k = (0, 1, 0.5)", "conduction_bottom_at": "zone-boundary point k = (0.5, 0, 0.5)", "least_direct_gap_eV": 2.05, "least_direct_gap_at": "zone-boundary point k = (0, 1, 0.5)", "sizes_of_the_largest_moments_within_atomic_spheres_μB": {"Tc": 0.53}}, "structure": {"cell": {"a": 9.773, "c": 7.341}, "sites": [["Tc", "3a", 0, 0, 0], ["H", "18f", 0.0924, 0.2461, 0.4983], ["F", "18f", 0.0495, 0.1723, 0.8588], ["F", "18f", 0.0568, 0.5939, 0.1633]], "relaxed_in": "r²SCAN+rVV10", "starting_structure": "a calculated one from the Alexandria database"}, "ground_state": {"method": "r²SCAN+rVV10", "program": "dft", "energy_above_hull_meV_per_atom": 18, "band_gap_eV": 0.43, "magnetic_order": "ferromagnetic", "kind_of_order_is_decided_in_this_method": false}, "notes_on_the_results": {"notes": ["Both edges belong to the majority spin.", "The remaining notes are on the crystal's structure and ground state.", "The magnetic order is undecided, since the lowest states are too close to rank with confidence."]}, "run_times": {"this_property": ["HSE06 single point with band energies (19 atoms, 54 k-points, bands at 3 k-points, spin-polarised): 50 s on 16 vCPUs (Intel Xeon)."]}}